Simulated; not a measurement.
{"formula": "K2Po5", "space_group": "C2/m", "property": "optical response and colour of a metal", "method": {"name": "r²SCAN+rVV10", "program": "dft", "known_error": "In our tests on 21 metals, its reflectance near 633 nm missed the measured one by 4 percentage points in the median, but by 19 to 28 in copper, TiN and AuAl₂, and in an earlier test by 38 in VN."}, "notes": ["The spectrum is that of independent particles, without local fields or spin–orbit coupling. The free electrons' damping isn't calculated, but taken as 0.1 eV. The transitions between bands are smeared by 0.1 eV, and their lifetimes, which would smooth peaks and dips, are left out.", "A reflectance is a flat surface's at normal incidence, and the colour is that of its mirror reflection in daylight. They and ε are means over polarisations. The film is free-standing and has that mean ε, and the sunlight is AM1.5G. The sphere is far smaller than the wavelength, and a value for a range is a mean over photon energy.", "The lowest plasmon is taken as the first energy at which ε₁ rises through zero with an ε₂ under 2, or under 5 if that zero is sharp. The strongest peak of energy loss can lie far higher. Over 8 eV ε₁ often grazes zero, so the plasmon can be many eV wide, and another zero could have counted. Its energy hasn't been tested against measurement.", "The remaining notes are on the crystal's structure and ground state.", "Nearly all the compounds of Po from which the hull is built are copies of like elements' compounds, so a missing competing phase is likelier than usual."], "values": {"unscreened_plasma_energy_of_free_electrons_eV": 1.92, "least_unscreened_plasma_energy_over_polarisations_eV": 0.73, "polarisation_of_plasmon_and_onset": "in the direction in which the crystal conducts best", "lowest_plasmon_eV": 12.06, "interband_onset_eV": null, "reflectance_percent": {"450 nm": 48, "550 nm": 46, "633 nm": 45, "650 nm": 45}, "permittivity_at_633_nm": {"ε1": 6.4, "ε2": 16}, "interband_ε2": {"0.5 eV": 28, "0.75 eV": 23, "1 eV": 16, "1.25 eV": 11, "1.5 eV": 9.9, "2 eV": 16, "3 eV": 8.4, "5 eV": 4.4}, "colour_CIELAB": {"L*": 74, "a*": 0, "b*": -2, "C*": 2}, "sunlight_absorbed_by_an_opaque_piece_percent": 52, "daylight_through_a_10_nm_film_percent": 29, "width_of_hyperbolic_range_eV": 0.4, "absorption_of_a_small_sphere_in_water_um2_per_um3": {"400 to 700 nm": 20, "700 to 1350 nm": 4.8}, "mean_interband_ε2_from_800_to_2500_nm": 17}, "structure": {"cell": {"a": 11.324, "b": 9.051, "c": 6.13, "beta": 117.08}, "sites": [["K", "4i", 0.3038, 0, 0.6352], ["Po", "2a", 0, 0, 0], ["Po", "8j", 0.0986, 0.2594, 0.7732]], "relaxed_in": "r²SCAN+rVV10", "starting_structure": "a guess, made by putting other elements into another crystal's structure, with its cell estimated from like compounds, by learned potentials and a fit to DFT's volumes"}, "ground_state": {"method": "r²SCAN+rVV10", "program": "dft", "energy_above_hull_meV_per_atom": 15, "magnetic_order": "none"}, "notes_on_the_results": {"notes": ["The free electrons' plasma energy is 1.92 eV (3.0 at 57° from c, 1.2 along b and 0.7 at 30° from a). The plasmon is given for light polarised in the direction in which the crystal conducts best. That polarisation's ε₁ first rises through zero at 3.28 eV, but with an ε₂ of 7.3 that is too damped to count as a plasmon. The lowest zero that is sharp, or has little loss, is the plasmon at 12.06 eV.", "Up to 8 eV, the mean ε₂ of the transitions between bands has local peaks of 17 at 2.1 eV and 5.2 at 5.4 eV. For light polarised in the direction in which the crystal conducts best, the ε₂ of the transitions between bands is already over 1 at 0.3 eV, the lowest energy that is looked at, so no onset is given. A clear window, in which it stays under 1 just above the plasmon, is looked for only where the plasmon lies under 5 eV.", "At 633 nm, by axis, ε is −1.4 + 9.6i at 55° from a, 5.2 + 20i along b and 16 + 19i at 28° from c. Depending on the polarisation, the reflectance runs from 37 to 50%, a contrast of 12 points by the unrounded values.", "Between 0.5 and 5 eV, a small sphere of it in water absorbs with its most prominent peak at 4.26 eV, where its cross-section for each volume is 84 μm² per μm³ and ε is −2.8 + 2.8i for the polarisation that absorbs most. The sphere's plasmon needs ε₁ near −3.5 and a small ε₂.", "From 1.11 eV to 1.51 eV the crystal is hyperbolic: ε₁ is negative for one polarisation and positive for another, and in both larger in size than ε₂. The loss matters least at 1.32 eV, where ε is −18 + 13i at 58° from a and 15 + 4.2i at 30° from c. Its lower end is set by the negative ε₁, and just beyond it ε is −28 + 29i at 58° from c. Its upper end is set by the negative ε₁, and just beyond it ε is −8.8 + 9.1i at 55° from a."]}, "run_times": {"this_property": ["r²SCAN+rVV10 single point with independent-particle optics (7 atoms, 224 k-points, 74 empty bands, k·p interpolation between the k-points): 11 min on 16 vCPUs (Intel Xeon)."]}}